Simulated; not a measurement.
{"formula": "ZrNiGe", "space_group": "Pnma", "property": "surface energy and work function", "of": {"face": "(0 0 1)", "termination": "Ni, with Ge at 0.37 Å beneath it as cut"}, "method": {"name": "r²SCAN on a slab", "program": "dft", "known_error": "In our r²SCAN tests, work functions were 0.2 eV too low on average and up to 0.7 (37 faces of 16 crystals), and five elements' mean surface energies within 21% of measurement; compounds' are untested."}, "notes": ["The slab has no spin, so any moment that Ni would take up at the face is left out.", "The surface stress is rough: in our test on one face of a metal, it went from 0.8 to 1.9 N/m with the mesh and the thickness.", "The slab is bare and stoichiometric. A learned potential (PET-OMat) chose its cut and starting positions, from which r²SCAN relaxed it. A reconstruction may have been missed, and no other thickness was tried."], "values": {"surface_energy_J_per_m2": 2.15, "work_function_eV": 4.4, "tensile_surface_stress_averaged_over_directions_N_per_m": 1.5, "outer_atoms_move_out_from_slab_middle_A": {"Ni": -0.29}}, "structure": {"cell": {"a": 6.56, "b": 3.879, "c": 7.328}, "sites": [["Zr", "4c", 0.0165, 0.25, 0.1914], ["Ni", "4c", 0.1395, 0.25, 0.5625], ["Ge", "4c", 0.2676, 0.25, 0.8873]], "relaxed_in": "r²SCAN", "starting_structure": "a calculated one from the Materials Project", "slab": {"atoms": 24, "thickness_A": 14.7, "surface_cell": {"a": 3.88, "b": 6.56, "gamma": 90.0}}}, "ground_state": {"method": "r²SCAN", "program": "dft", "energy_above_hull_meV_per_atom": 33, "magnetic_order": "none"}, "notes_on_the_results": {"notes": ["The cut breaks 15.7 Ni–Ge (2.40 Å), 15.7 Zr–Ni (2.84 to 3.10 Å), 7.9 Ni–Ni (2.82 Å), 7.9 Zr–Ge (2.77 Å) and 7.9 Zr–Zr (3.42 Å) bonds per nm², for the two new faces together.", "The remaining notes are on the crystal's structure and ground state.", "The crystal lies 33 meV per atom above another structure of this formula, one built by analogy with a form of ZrNiSn, in space group F-43m."]}, "run_times": {"this_property": ["The learned potential PET-OMat, first guess at the structure, which DFT may not use (12 atoms): 8 s on 4 vCPUs (AMD EPYC).", "The learned potential PET-OMat, screening and relaxations of candidate slabs, 3 runs (at most 112 atoms): from 52 s (1 face) to 2.5 min (13 faces) on 16 vCPUs, summing to 4.4 min.", "r²SCAN relaxation in a fixed cell (36 atoms, 40 k-points, cell with vacuum, 8 steps): 83 s on 16 vCPUs (Intel Xeon).", "r²SCAN single point (36 atoms, 84 k-points, cell with vacuum): 3.5 min on 4 vCPUs (Intel Xeon Platinum 8488C).", "r²SCAN single point, 2 runs: 34 s (12 atoms, 1,176 k-points) and 48 s (24 atoms, 560 k-points) on 16 vCPUs.", "r²SCAN relaxation in a fixed cell, 2 runs (cell with vacuum): 39 s (24 atoms, 60 k-points, 5 steps) and 83 s (48 atoms, 30 k-points, 6 steps) on 16 vCPUs (AMD EPYC).", "r²SCAN single point, 3 runs: from 22 s (12 atoms, 1,134 k-points) to 75 s (48 atoms, 56 k-points, cell with vacuum) on 16 vCPUs (AMD EPYC), summing to 2.1 min.", "Together these used 3.3 vCPU-hours.", "These runs were for 3 cuts of its faces together."]}}